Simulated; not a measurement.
{"formula": "Rb2UBrCl6", "space_group": "P1", "property": "magnetic ground state among collinear orders", "method": {"name": "r²SCAN+U (U = 1 eV on uranium)", "program": "dft", "known_error": "On oxides and halides of Ce and uranium we have tested it on only two measured magnets, which are too few to give its error."}, "notes": ["The moments are spins alone, and a site's is that within a sphere whose radius is about 0.4 of its atom's shortest bond.", "A label such as Cl1 counts that element's sites, in the structure's order.", "The values with spin–orbit coupling rest on a further run, with no atom moved and the spins started along c. All the others leave it out. A small change in an actinide's spin doesn't show that the coupling matters little.", "The moments on uranium are the spins alone, without the orbital moment, which opposes the spin and is usually as large or larger. The real moments on uranium, and their order, may be quite different, or they may vanish.", "In our tests on UO₂, CeO₂ and CeF₃, the gap in r²SCAN+U was about 1 to 3 eV too narrow (against the measured gaps in Chen and Kaltsoyannis, J. Phys. Chem. C 126, 11426, 2022; Lukens et al., Chemical Science, 2023; and Itoh et al., Journal of Luminescence, 2009).", "With spin–orbit coupling a gap in r²SCAN+U is usually too narrow, so it needn't be nearer the real one than the gap without."], "caution": "Some of these results are doubtful; see the notes after them.", "structure": {"cell": {"a": 6.549, "b": 7.219, "c": 9.143, "alpha": 107.34, "beta": 90.73, "gamma": 95.45}, "sites": [["Rb", "1a", 0, 0, 0], ["Rb", "1a", 0.508, 0.829, 0.5536], ["U", "1a", 1.0512, 0.3123, 0.4996], ["Br", "1a", 0.491, 0.9455, 0.9257], ["Cl", "1a", 0.1383, 0.9664, 0.3631], ["Cl", "1a", 0.2229, 0.4282, 0.2901], ["Cl", "1a", 0.3829, 0.3898, 0.6554], ["Cl", "1a", 0.7217, 0.2253, 0.3383], ["Cl", "1a", 0.8804, 0.1964, 0.709], ["Cl", "1a", 0.9648, 0.6611, 0.6271]], "relaxed_in": "r²SCAN+U (U = 1 eV on uranium)", "starting_structure": "a calculated one from the Alexandria database"}, "values": {"magnetic_order": "ferromagnetic", "kind_of_order_is_decided_in_this_method": false, "net_moment_μB_per_formula_unit": 1.0, "magnetisation_T": 0.028, "site_moments_μB": {"U": 1.13, "Cl1": -0.04, "Cl2": -0.04, "Cl3": -0.05, "Cl4": -0.05, "Cl5": -0.04, "Cl6": -0.03}, "with_spin_orbit": {"sizes_of_spin_moments_μB": {"U": 1.03}, "net_spin_moment_μB_per_formula_unit": 0.93}, "without_it_on_the_same_k_points": {"sizes_of_spin_moments_μB": {"U": 1.13}, "net_spin_moment_μB_per_formula_unit": 1.0}, "list_of_orders": [{"order": "spins opposed in none of the U–U pairs at 6.55 Å, all at 7.22 Å and none at 9.14 Å", "energy_meV_per_magnetic_atom": -0.2}, {"order": "spins opposed in none of the U–U pairs at 6.55 Å, all at 7.22 Å and all at 9.14 Å", "energy_meV_per_magnetic_atom": -0.2}, {"order": "spins opposed in none of the U–U pairs at 6.55 Å, none at 7.22 Å and all at 9.14 Å", "energy_meV_per_magnetic_atom": -0.1}, {"order": "spins opposed in all of the U–U pairs at 6.55 Å, all at 7.22 Å and all at 9.14 Å", "energy_meV_per_magnetic_atom": -0.1}, {"order": "parallel spins", "energy_meV_per_magnetic_atom": 0}]}, "ground_state": {"method": "r²SCAN+U", "program": "dft", "energy_above_hull_meV_per_atom": 58}, "notes_on_the_results": {"notes": ["By their coarse meshes of k-points, the list's energies can be several meV off.", "The lowest orders that were compared lie within 1 meV per magnetic atom of each other, so in this method the crystal would order only below about 10 K, if at all, unless other pairs of spins couple more strongly.", "The crystal's relaxation moved far from the starting structure.", "The magnetic order is undecided, since the lowest states are too close to rank with confidence. One of them has opposed spins and no net moment, and the values are for another.", "This is the lowest state found from 13 collinear starts. The list's distances and energies, per U, are from rougher runs with fewer k-points, on the structure relaxed from parallel spins. With the full k-points, and relaxed only where that promised a gain, the best other state lies within 0.1 meV per U of it. The gap depends on the order: in r²SCAN+U and on the same k-points, another state, with opposed spins and no net moment, has a gap that is 0.06 eV wider. The list leaves out further states, from −0.1 up.", "The electrons with a U may settle in several states, and this is the lowest that a search found in this cell."]}}